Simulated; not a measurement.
{"material": "amorphous Zn₀.₉Si₀.₁O₁.₁ on 4H-SiC", "family": "amorphous insulators on GaN and silicon carbide", "design": {"channel": "4H-SiC", "host": "Zn", "guest": "Si", "share": 0.1, "nitrogen": 0}, "what": "one periodic stack of amorphous Zn₀.₉Si₀.₁O₁.₁ and 4H-SiC(0001), with two interfaces", "formula": "Zn55C120H24O79Si126", "method": "Quenched from the melt with the learned potential PET-MAD, and partly relaxed in r²SCAN with the channel's inner planes held. The barriers use this stack's line-up, HSE06 edges for the channel, and dielectric-dependent PBE0 edges for the vibrating glass. The channel is two mirrored halves, whose backs are capped with hydrogen and face each other across a gap.", "check_against_measurements": {"summary": "Barriers for holes were compared with 18 photoemission values from three groups, mostly of simple oxides on GaN. A change of insulator within one group's values was 0.63 eV off, against 1.03 eV for predicting no change, but among the metal oxides alone it was hardly better than predicting no change. Barriers for electrons failed the same check (1.6 eV off, no better than no change), and oxynitrides, the interface's own dipole and the other properties are unchecked.", "properties": {"barrier for holes": {"bar": "missed, with an error in a change of 0.63 eV, where 0.5 was allowed and predicting no change gives 1.03", "least_change_taken_as_resolved": "0.65 eV"}}, "failed": {"barrier for electrons": "an error in a change of 1.63 eV, against a bar of 0.50 and 1.60 for predicting no change"}}, "known_limit": "Against 12 measured cases on GaN and SiC, ten of this method's conduction edges were within about 0.8 eV, as often high as low. MgO's was about 3 eV too low, and that of an oxide of Al and Ti 1.5 eV too high. So a change in the barrier for electrons between insulators was no better than predicting none.", "caveats": ["By our own rule, a cell is partly crystallised if its cations' strongest Bragg peak is over half a perfect crystal's. Glassy ones have 0.15 to 0.4 of it, and some lie between.", "The hybrid's gaps of these glasses can miss those of real films by about 2 eV either way. Silica's is 9.9 eV against a measured 8.9 (Afanas'ev and Stesmans, 2000), and MgO's barriers on GaN are 2.3 eV for holes and 0.1 for electrons, against a measured 1.2 and 2.8 (Supardan and colleagues, 2019)."], "quench_ps": 15.0, "partly_crystallised": false, "strongest_bragg_peak_of_the_cations": 0.298, "barriers_ev": {"electrons": -1.222, "holes": 1.832}, "r2scan_gap_at_one_k_point_ev": 1.827, "largest_force_left_ev_angstrom": 0.123, "structure_from_learned_potential": {"lattice_angstrom": [[9.228, 5.328, 0.0], [-9.228, 5.328, 0.0], [0.0, 0.0, 46.434]], "sites_fractional": [["Si", 0.0018, 0.5053, 0.5902], ["Si", 0.169, 0.8359, 0.5895], ["Si", 0.9986, 0.0038, 0.5905], ["Si", 0.1687, 0.3349, 0.591], ["Si", 0.332, 0.6667, 0.5911], ["Si", 0.3321, 0.1656, 0.59], ["Si", 0.5031, 0.5019, 0.5905], ["Si", 0.6671, 0.8352, 0.5909], ["Si", 0.4988, 0.9996, 0.5898], ["Si", 0.6661, 0.3338, 0.5908], ["Si", 0.8308, 0.6682, 0.59], ["Si", 0.8312, 0.1695, 0.5911], ["C", 0.1676, 0.6682, 0.5765], ["C", 0.3339, 0.0017, 0.576], ["C", 0.1667, 0.1684, 0.577], ["C", 0.3343, 0.5009, 0.5775], ["C", 0.4991, 0.8325, 0.5771], ["C", 0.4998, 0.3332, 0.5771], ["C", 0.6665, 0.6688, 0.5765], ["C", 0.8326, 0.0029, 0.5771], ["C", 0.6658, 0.168, 0.5768], ["C", 0.8327, 0.501, 0.5772], ["C", 0.9994, 0.8357, 0.5771], ["C", 0.0015, 0.3363, 0.5777], ["Si", 0.1669, 0.6668, 0.536], ["Si", 0.3335, 0.0004, 0.5358], ["Si", 0.1666, 0.167, 0.5361], ["Si", 0.3334, 0.5001, 0.5364], ["Si", 0.4997, 0.8329, 0.5363], ["Si", 0.5, 0.3331, 0.5362], ["Si", 0.6665, 0.6671, 0.536], ["Si", 0.8331, 0.0005, 0.5363], ["Si", 0.6665, 0.167, 0.5362], ["Si", 0.8331, 0.5, 0.5362], ["Si", 0.9996, 0.8338, 0.5362], ["Si", 0.0004, 0.3338, 0.5365], ["C", 0.1667, 0.5, 0.5225], ["C", 0.3333, 0.8333, 0.5225], ["C", 0.1667, 1.0, 0.5225], ["C", 0.3333, 0.3333, 0.5225], ["C", 0.5, 0.6667, 0.5225], ["C", 0.5, 0.1667, 0.5225], ["C", 0.6667, 0.5, 0.5225], ["C", 0.8333, 0.8333, 0.5225], ["C", 0.6667, 1.0, 0.5225], ["C", 0.8333, 0.3333, 0.5225], ["C", 0.0, 0.6667, 0.5225], ["C", 0.0, 0.1667, 0.5225], ["Si", 0.1667, 0.5, 0.4817], ["Si", 0.3333, 0.8333, 0.4817], ["Si", 0.1667, 1.0, 0.4817], ["Si", 0.3333, 0.3333, 0.4817], ["Si", 0.5, 0.6667, 0.4817], ["Si", 0.5, 0.1667, 0.4817], ["Si", 0.6667, 0.5, 0.4817], ["Si", 0.8333, 0.8333, 0.4817], ["Si", 0.6667, 1.0, 0.4817], ["Si", 0.8333, 0.3333, 0.4817], ["Si", 0.0, 0.6667, 0.4817], ["Si", 0.0, 0.1667, 0.4817], ["C", 0.1667, 0.6667, 0.4681], ["C", 0.3333, 0.0, 0.4681], ["C", 0.1667, 0.1667, 0.4681], ["C", 0.3333, 0.5, 0.4681], ["C", 0.5, 0.8333, 0.4681], ["C", 0.5, 0.3333, 0.4681], ["C", 0.6667, 0.6667, 0.4681], ["C", 0.8333, 0.0, 0.4681], ["C", 0.6667, 0.1667, 0.4681], ["C", 0.8333, 0.5, 0.4681], ["C", 0.0, 0.8333, 0.4681], ["C", 0.0, 0.3333, 0.4681], ["Si", 0.1667, 0.6667, 0.4275], ["Si", 0.3333, 0.0, 0.4275], ["Si", 0.1667, 0.1667, 0.4275], ["Si", 0.3333, 0.5, 0.4275], ["Si", 0.5, 0.8333, 0.4275], ["Si", 0.5, 0.3333, 0.4275], ["Si", 0.6667, 0.6667, 0.4275], ["Si", 0.8333, 0.0, 0.4275], ["Si", 0.6667, 0.1667, 0.4275], ["Si", 0.8333, 0.5, 0.4275], ["Si", 0.0, 0.8333, 0.4275], ["Si", 0.0, 0.3333, 0.4275], ["C", 1.0, 0.5, 0.4141], ["C", 0.1667, 0.8333, 0.4141], ["C", 0.0, 0.0, 0.4141], ["C", 0.1667, 0.3333, 0.4141], ["C", 0.3333, 0.6667, 0.4141], ["C", 0.3333, 0.1667, 0.4141], ["C", 0.5, 0.5, 0.4141], ["C", 0.6667, 0.8333, 0.4141], ["C", 0.5, 1.0, 0.4141], ["C", 0.6667, 0.3333, 0.4141], ["C", 0.8333, 0.6667, 0.4141], ["C", 0.8333, 0.1667, 0.4141], ["Si", 1.0, 0.5, 0.3733], ["Si", 0.1667, 0.8333, 0.3733], ["Si", 0.0, 0.0, 0.3733], ["Si", 0.1667, 0.3333, 0.3733], ["Si", 0.3333, 0.6667, 0.3733], ["Si", 0.3333, 0.1667, 0.3733], ["Si", 0.5, 0.5, 0.3733], ["Si", 0.6667, 0.8333, 0.3733], ["Si", 0.5, 1.0, 0.3733], ["Si", 0.6667, 0.3333, 0.3733], ["Si", 0.8333, 0.6667, 0.3733], ["Si", 0.8333, 0.1667, 0.3733], ["C", 0.1667, 0.6667, 0.3597], ["C", 0.3333, 0.0, 0.3597], ["C", 0.1667, 0.1667, 0.3597], ["C", 0.3333, 0.5, 0.3597], ["C", 0.5, 0.8333, 0.3597], ["C", 0.5, 0.3333, 0.3597], ["C", 0.6667, 0.6667, 0.3597], ["C", 0.8333, 0.0, 0.3597], ["C", 0.6667, 0.1667, 0.3597], ["C", 0.8333, 0.5, 0.3597], ["C", 0.0, 0.8333, 0.3597], ["C", 0.0, 0.3333, 0.3597], ["H", 0.1667, 0.6667, 0.3366], ["H", 0.3333, 0.0, 0.3366], ["H", 0.1667, 0.1667, 0.3366], ["H", 0.3333, 0.5, 0.3366], ["H", 0.5, 0.8333, 0.3366], ["H", 0.5, 0.3333, 0.3366], ["H", 0.6667, 0.6667, 0.3366], ["H", 0.8333, 0.0, 0.3366], ["H", 0.6667, 0.1667, 0.3366], ["H", 0.8333, 0.5, 0.3366], ["H", 0.0, 0.8333, 0.3366], ["H", 0.0, 0.3333, 0.3366], ["Si", 0.0008, 0.5013, 0.0004], ["Si", 0.1642, 0.8304, 0.0012], ["Si", 0.9998, 0.9981, 0.9987], ["Si", 0.1682, 0.3392, 0.9996], ["Si", 0.3342, 0.6715, 0.9987], ["Si", 0.3322, 0.1651, 0.9991], ["Si", 0.5013, 0.5043, 0.9996], ["Si", 0.6692, 0.8374, 0.9991], ["Si", 0.5018, 0.0046, 0.0004], ["Si", 0.6674, 0.3345, 0.001], ["Si", 0.8342, 0.6672, 0.9993], ["Si", 0.8325, 0.1669, 0.9987], ["C", 0.1677, 0.6663, 0.0142], ["C", 0.332, 0.0004, 0.0136], ["C", 0.1665, 0.1683, 0.012], ["C", 0.335, 0.5047, 0.0128], ["C", 0.5011, 0.8358, 0.0128], ["C", 0.4983, 0.3339, 0.0128], ["C", 0.6686, 0.6691, 0.013], ["C", 0.8358, 0.0022, 0.0129], ["C", 0.6682, 0.1691, 0.0138], ["C", 0.8338, 0.502, 0.0135], ["C", 0.9983, 0.8331, 0.0134], ["C", 0.9994, 0.3336, 0.0133], ["Si", 0.1672, 0.6664, 0.0544], ["Si", 0.3332, 0.0004, 0.0542], ["Si", 0.1664, 0.1668, 0.0536], ["Si", 0.3336, 0.5012, 0.0538], ["Si", 0.5, 0.8334, 0.0538], ["Si", 0.4993, 0.3332, 0.0539], ["Si", 0.6672, 0.6673, 0.0539], ["Si", 0.8339, 0.0005, 0.0537], ["Si", 0.6673, 0.167, 0.0543], ["Si", 0.8336, 0.5006, 0.0542], ["Si", 0.9991, 0.8332, 0.0541], ["Si", 0.9997, 0.333, 0.0539], ["C", 0.1667, 0.5, 0.0677], ["C", 0.3333, 0.8333, 0.0677], ["C", 0.1667, 1.0, 0.0677], ["C", 0.3333, 0.3333, 0.0677], ["C", 0.5, 0.6667, 0.0677], ["C", 0.5, 0.1667, 0.0677], ["C", 0.6667, 0.5, 0.0677], ["C", 0.8333, 0.8333, 0.0677], ["C", 0.6667, 1.0, 0.0677], ["C", 0.8333, 0.3333, 0.0677], ["C", 0.0, 0.6667, 0.0677], ["C", 0.0, 0.1667, 0.0677], ["Si", 0.1667, 0.5, 0.1084], ["Si", 0.3333, 0.8333, 0.1084], ["Si", 0.1667, 1.0, 0.1084], ["Si", 0.3333, 0.3333, 0.1084], ["Si", 0.5, 0.6667, 0.1084], ["Si", 0.5, 0.1667, 0.1084], ["Si", 0.6667, 0.5, 0.1084], ["Si", 0.8333, 0.8333, 0.1084], ["Si", 0.6667, 1.0, 0.1084], ["Si", 0.8333, 0.3333, 0.1084], ["Si", 0.0, 0.6667, 0.1084], ["Si", 0.0, 0.1667, 0.1084], ["C", 0.1667, 0.6667, 0.122], ["C", 0.3333, 0.0, 0.122], ["C", 0.1667, 0.1667, 0.122], ["C", 0.3333, 0.5, 0.122], ["C", 0.5, 0.8333, 0.122], ["C", 0.5, 0.3333, 0.122], ["C", 0.6667, 0.6667, 0.122], ["C", 0.8333, 0.0, 0.122], ["C", 0.6667, 0.1667, 0.122], ["C", 0.8333, 0.5, 0.122], ["C", 0.0, 0.8333, 0.122], ["C", 0.0, 0.3333, 0.122], ["Si", 0.1667, 0.6667, 0.1627], ["Si", 0.3333, 0.0, 0.1627], ["Si", 0.1667, 0.1667, 0.1627], ["Si", 0.3333, 0.5, 0.1627], ["Si", 0.5, 0.8333, 0.1627], ["Si", 0.5, 0.3333, 0.1627], ["Si", 0.6667, 0.6667, 0.1627], ["Si", 0.8333, 0.0, 0.1627], ["Si", 0.6667, 0.1667, 0.1627], ["Si", 0.8333, 0.5, 0.1627], ["Si", 0.0, 0.8333, 0.1627], ["Si", 0.0, 0.3333, 0.1627], ["C", 1.0, 0.5, 0.1761], ["C", 0.1667, 0.8333, 0.1761], ["C", 0.0, 0.0, 0.1761], ["C", 0.1667, 0.3333, 0.1761], ["C", 0.3333, 0.6667, 0.1761], ["C", 0.3333, 0.1667, 0.1761], ["C", 0.5, 0.5, 0.1761], ["C", 0.6667, 0.8333, 0.1761], ["C", 0.5, 1.0, 0.1761], ["C", 0.6667, 0.3333, 0.1761], ["C", 0.8333, 0.6667, 0.1761], ["C", 0.8333, 0.1667, 0.1761], ["Si", 1.0, 0.5, 0.2169], ["Si", 0.1667, 0.8333, 0.2169], ["Si", 0.0, 0.0, 0.2169], ["Si", 0.1667, 0.3333, 0.2169], ["Si", 0.3333, 0.6667, 0.2169], ["Si", 0.3333, 0.1667, 0.2169], ["Si", 0.5, 0.5, 0.2169], ["Si", 0.6667, 0.8333, 0.2169], ["Si", 0.5, 1.0, 0.2169], ["Si", 0.6667, 0.3333, 0.2169], ["Si", 0.8333, 0.6667, 0.2169], ["Si", 0.8333, 0.1667, 0.2169], ["C", 0.1667, 0.6667, 0.2305], ["C", 0.3333, 0.0, 0.2305], ["C", 0.1667, 0.1667, 0.2305], ["C", 0.3333, 0.5, 0.2305], ["C", 0.5, 0.8333, 0.2305], ["C", 0.5, 0.3333, 0.2305], ["C", 0.6667, 0.6667, 0.2305], ["C", 0.8333, 0.0, 0.2305], ["C", 0.6667, 0.1667, 0.2305], ["C", 0.8333, 0.5, 0.2305], ["C", 0.0, 0.8333, 0.2305], ["C", 0.0, 0.3333, 0.2305], ["H", 0.1667, 0.6667, 0.2535], ["H", 0.3333, 0.0, 0.2535], ["H", 0.1667, 0.1667, 0.2535], ["H", 0.3333, 0.5, 0.2535], ["H", 0.5, 0.8333, 0.2535], ["H", 0.5, 0.3333, 0.2535], ["H", 0.6667, 0.6667, 0.2535], ["H", 0.8333, 0.0, 0.2535], ["H", 0.6667, 0.1667, 0.2535], ["H", 0.8333, 0.5, 0.2535], ["H", 0.0, 0.8333, 0.2535], ["H", 0.0, 0.3333, 0.2535], ["O", 0.3268, 0.6783, 0.9629], ["O", 0.6465, 0.5123, 0.9109], ["Si", 0.3606, 0.2077, 0.7043], ["Zn", 0.0002, 0.6845, 0.6444], ["O", 0.1186, 0.6334, 0.8489], ["Zn", 0.0236, 0.8316, 0.9401], ["Zn", 0.9168, 0.4983, 0.776], ["O", 0.8897, 0.2708, 0.852], ["O", 0.9622, 0.0086, 0.8572], ["O", 0.5634, 0.1009, 0.6807], ["O", 0.3287, 0.6653, 0.6267], ["Zn", 0.1539, 0.7903, 0.8199], ["O", 0.3637, 0.8572, 0.8735], ["Si", 0.5198, 0.6659, 0.6923], ["O", 0.1369, 0.0072, 0.777], ["Zn", 0.5971, 0.3477, 0.7643], ["Zn", 0.1945, 0.8811, 0.8802], ["Zn", 0.4984, 0.8357, 0.6445], ["Zn", 0.0936, 0.0606, 0.821], ["O", 0.4484, 0.6432, 0.8696], ["O", 0.3544, 0.9337, 0.8054], ["O", 0.3267, 0.1578, 0.6258], ["O", 0.0052, 0.9909, 0.9629], ["O", 0.1723, 0.8381, 0.6244], ["Zn", 0.8306, 0.5949, 0.7154], ["O", 0.8384, 0.6646, 0.9627], ["Zn", 0.6579, 0.1718, 0.9399], ["O", 0.7839, 0.4696, 0.6803], ["Zn", 0.2665, 0.6369, 0.8762], ["O", 0.6127, 0.0103, 0.9123], ["Zn", 0.3397, 0.8576, 0.9466], ["Zn", 0.6574, 0.2907, 0.7016], ["Zn", 0.9815, 0.1739, 0.6494], ["O", 0.9216, 0.0633, 0.7479], ["O", 0.2217, 0.1812, 0.9146], ["O", 0.512, 0.4992, 0.6255], ["O", 0.5195, 0.5039, 0.8], ["O", 0.7148, 0.6941, 0.849], ["Zn", 0.3498, 0.3734, 0.6493], ["Zn", 0.6199, 0.6315, 0.7616], ["O", 0.7266, 0.5362, 0.7515], ["Zn", 0.6797, 0.1494, 0.7581], ["Zn", 0.3776, 0.1158, 0.8302], ["O", 0.1579, 0.8202, 0.9665], ["Zn", 0.8652, 0.8247, 0.878], ["O", 0.806, 0.4804, 0.8539], ["O", 0.5286, 0.8246, 0.6865], ["Zn", 0.3258, 0.03, 0.7697], ["O", 0.6678, 0.8378, 0.6261], ["O", 0.4286, 0.2319, 0.7879], ["O", 0.5012, 0.0155, 0.9656], ["O", 0.0065, 0.5201, 0.6261], ["O", 0.4884, 0.213, 0.9166], ["Zn", 0.0811, 0.1204, 0.8861], ["O", 0.9915, 0.5728, 0.7364], ["O", 0.0502, 0.4442, 0.7929], ["O", 0.3337, 0.1651, 0.9631], ["O", 0.2366, 0.2383, 0.7181], ["Zn", 0.4409, 0.8596, 0.8332], ["Zn", 0.3175, 0.4441, 0.7246], ["O", 0.7356, 0.3096, 0.7871], ["O", 0.4211, 0.7055, 0.806], ["O", 0.6658, 0.673, 0.6794], ["O", 0.1838, 0.9634, 0.8437], ["O", 0.2775, 0.2609, 0.8264], ["O", 0.0031, 0.8351, 0.6682], ["O", 0.7781, 0.8111, 0.7777], ["Zn", 0.7078, 0.0502, 0.6887], ["Zn", 0.4956, 0.158, 0.6465], ["O", 0.6766, 0.8389, 0.9642], ["Zn", 0.0663, 0.1782, 0.9439], ["O", 0.5033, 0.6252, 0.7274], ["Zn", 0.1863, 0.51, 0.6525], ["Zn", 0.9699, 0.5781, 0.8822], ["Zn", 0.1616, 0.5125, 0.9429], ["Zn", 0.6543, 0.3651, 0.8846], ["O", 0.9926, 0.7638, 0.8984], ["O", 0.5104, 0.5137, 0.9643], ["Zn", 0.1079, 0.8496, 0.703], ["Zn", 0.1313, 0.1688, 0.7571], ["Zn", 0.5836, 0.8464, 0.8862], ["O", 0.2819, 0.0363, 0.6954], ["O", 0.9439, 0.8076, 0.727], ["O", 0.1736, 0.3346, 0.6271], ["O", 0.5534, 0.2077, 0.8536], ["Si", 0.3232, 0.1228, 0.9283], ["O", 0.8314, 0.1817, 0.6262], ["O", 0.4373, 0.2983, 0.6749], ["O", 0.9994, 0.0147, 0.6261], ["O", 0.1712, 0.3533, 0.9643], ["O", 0.824, 0.6665, 0.6254], ["O", 0.7754, 0.2148, 0.7209], ["O", 0.2234, 0.7542, 0.706], ["Zn", 0.4142, 0.9457, 0.7069], ["O", 0.6662, 0.333, 0.6268], ["O", 0.7242, 0.8092, 0.9074], ["Zn", 0.7319, 0.295, 0.8295], ["Zn", 0.9314, 0.3055, 0.8944], ["O", 0.4655, 0.0063, 0.7472], ["Zn", 0.821, 0.6286, 0.8276], ["O", 0.1593, 0.4791, 0.7241], ["Si", 0.8222, 0.9817, 0.777], ["O", 0.9656, 0.6847, 0.7989], ["O", 0.4964, 0.2615, 0.7265], ["Zn", 0.9057, 0.9517, 0.7132], ["O", 0.2669, 0.6969, 0.7594], ["Si", 0.3715, 0.3441, 0.7981], ["Zn", 0.6649, 0.5158, 0.6529], ["O", 0.6728, 0.9856, 0.777], ["Zn", 0.2509, 0.5443, 0.7867], ["O", 0.4939, 0.9952, 0.6249], ["Zn", 0.8318, 0.0716, 0.8404], ["O", 0.6702, 0.3381, 0.9654], ["Zn", 0.9684, 0.3466, 0.7117], ["O", 0.9259, 0.0708, 0.8039], ["O", 0.2596, 0.9541, 0.9205], ["O", 0.6325, 0.9621, 0.8503], ["Zn", 0.535, 0.3784, 0.9423], ["O", 0.9458, 0.148, 0.911], ["Zn", 0.843, 0.4926, 0.9429], ["Zn", 0.8455, 0.3569, 0.6489], ["O", 0.0081, 0.3545, 0.6708], ["Zn", 0.1594, 0.9928, 0.6455], ["Zn", 0.4533, 0.8549, 0.7748], ["Zn", 0.5816, 0.5923, 0.8837], ["Si", 0.1646, 0.6318, 0.7316], ["Zn", 0.7688, 0.9923, 0.9335], ["O", 0.1092, 0.5125, 0.9029], ["O", 0.0004, 0.5035, 0.9653], ["Zn", 0.819, 0.8379, 0.6526], ["Zn", 0.5435, 0.6596, 0.8279], ["O", 0.8231, 0.1598, 0.9636], ["O", 0.797, 0.3572, 0.9115], ["Zn", 0.5429, 0.0588, 0.8785], ["O", 0.2727, 0.3656, 0.7729], ["Zn", 0.0249, 0.4418, 0.8321], ["Zn", 0.9642, 0.812, 0.7688], ["O", 0.8627, 0.018, 0.6793], ["O", 0.3668, 0.5341, 0.6784], ["Zn", 0.674, 0.6814, 0.9419]]}, "structure_after_r2scan": {"lattice_angstrom": [[9.228, 5.328, 0.0], [-9.228, 5.328, 0.0], [0.0, 0.0, 46.434]], "sites_fractional": [["Si", 0.0017, 0.5036, 0.5903], ["Si", 0.1694, 0.8342, 0.5891], ["Si", 0.9979, 0.0018, 0.59], ["Si", 0.1688, 0.333, 0.5909], ["Si", 0.3317, 0.6649, 0.5912], ["Si", 0.3319, 0.1641, 0.5896], ["Si", 0.503, 0.5001, 0.5907], ["Si", 0.6668, 0.8337, 0.5908], ["Si", 0.4984, 0.998, 0.5899], ["Si", 0.6657, 0.332, 0.5908], ["Si", 0.8311, 0.6669, 0.5899], ["Si", 0.8308, 0.1676, 0.591], ["C", 0.1675, 0.6665, 0.5764], ["C", 0.334, 0.0004, 0.5759], ["C", 0.1663, 0.1666, 0.5768], ["C", 0.3344, 0.4995, 0.5776], ["C", 0.4988, 0.8312, 0.5772], ["C", 0.4997, 0.332, 0.577], ["C", 0.6664, 0.6674, 0.5767], ["C", 0.8321, 0.0014, 0.577], ["C", 0.6655, 0.1665, 0.5769], ["C", 0.8326, 0.4997, 0.5773], ["C", 0.9996, 0.8342, 0.577], ["C", 0.0013, 0.3347, 0.5779], ["Si", 0.167, 0.6664, 0.5359], ["Si", 0.3336, 0.0002, 0.5357], ["Si", 0.1666, 0.1667, 0.536], ["Si", 0.3335, 0.4999, 0.5365], ["Si", 0.4996, 0.8326, 0.5363], ["Si", 0.5, 0.3328, 0.5362], ["Si", 0.6664, 0.6668, 0.5361], ["Si", 0.8329, 0.0002, 0.5362], ["Si", 0.6664, 0.1666, 0.5362], ["Si", 0.833, 0.4997, 0.5362], ["Si", 0.9996, 0.8335, 0.5361], ["Si", 0.0004, 0.3336, 0.5365], ["C", 0.1667, 0.5, 0.5225], ["C", 0.3333, 0.8333, 0.5225], ["C", 0.1667, 1.0, 0.5225], ["C", 0.3333, 0.3333, 0.5225], ["C", 0.5, 0.6667, 0.5225], ["C", 0.5, 0.1667, 0.5225], ["C", 0.6667, 0.5, 0.5225], ["C", 0.8333, 0.8333, 0.5225], ["C", 0.6667, 1.0, 0.5225], ["C", 0.8333, 0.3333, 0.5225], ["C", 0.0, 0.6667, 0.5225], ["C", 0.0, 0.1667, 0.5225], ["Si", 0.1667, 0.5, 0.4817], ["Si", 0.3333, 0.8333, 0.4817], ["Si", 0.1667, 1.0, 0.4817], ["Si", 0.3333, 0.3333, 0.4817], ["Si", 0.5, 0.6667, 0.4817], ["Si", 0.5, 0.1667, 0.4817], ["Si", 0.6667, 0.5, 0.4817], ["Si", 0.8333, 0.8333, 0.4817], ["Si", 0.6667, 1.0, 0.4817], ["Si", 0.8333, 0.3333, 0.4817], ["Si", 0.0, 0.6667, 0.4817], ["Si", 0.0, 0.1667, 0.4817], ["C", 0.1667, 0.6667, 0.4681], ["C", 0.3333, 0.0, 0.4681], ["C", 0.1667, 0.1667, 0.4681], ["C", 0.3333, 0.5, 0.4681], ["C", 0.5, 0.8333, 0.4681], ["C", 0.5, 0.3333, 0.4681], ["C", 0.6667, 0.6667, 0.4681], ["C", 0.8333, 0.0, 0.4681], ["C", 0.6667, 0.1667, 0.4681], ["C", 0.8333, 0.5, 0.4681], ["C", 0.0, 0.8333, 0.4681], ["C", 0.0, 0.3333, 0.4681], ["Si", 0.1667, 0.6667, 0.4275], ["Si", 0.3333, 0.0, 0.4275], ["Si", 0.1667, 0.1667, 0.4275], ["Si", 0.3333, 0.5, 0.4275], ["Si", 0.5, 0.8333, 0.4275], ["Si", 0.5, 0.3333, 0.4275], ["Si", 0.6667, 0.6667, 0.4275], ["Si", 0.8333, 0.0, 0.4275], ["Si", 0.6667, 0.1667, 0.4275], ["Si", 0.8333, 0.5, 0.4275], ["Si", 0.0, 0.8333, 0.4275], ["Si", 0.0, 0.3333, 0.4275], ["C", 1.0, 0.5, 0.4141], ["C", 0.1667, 0.8333, 0.4141], ["C", 0.0, 0.0, 0.4141], ["C", 0.1667, 0.3333, 0.4141], ["C", 0.3333, 0.6667, 0.4141], ["C", 0.3333, 0.1667, 0.4141], ["C", 0.5, 0.5, 0.4141], ["C", 0.6667, 0.8333, 0.4141], ["C", 0.5, 1.0, 0.4141], ["C", 0.6667, 0.3333, 0.4141], ["C", 0.8333, 0.6667, 0.4141], ["C", 0.8333, 0.1667, 0.4141], ["Si", 1.0, 0.5, 0.3733], ["Si", 0.1667, 0.8333, 0.3733], ["Si", 0.0, 0.0, 0.3733], ["Si", 0.1667, 0.3333, 0.3733], ["Si", 0.3333, 0.6667, 0.3733], ["Si", 0.3333, 0.1667, 0.3733], ["Si", 0.5, 0.5, 0.3733], ["Si", 0.6667, 0.8333, 0.3733], ["Si", 0.5, 1.0, 0.3733], ["Si", 0.6667, 0.3333, 0.3733], ["Si", 0.8333, 0.6667, 0.3733], ["Si", 0.8333, 0.1667, 0.3733], ["C", 0.1667, 0.6667, 0.3597], ["C", 0.3333, 0.0, 0.3597], ["C", 0.1667, 0.1667, 0.3597], ["C", 0.3333, 0.5, 0.3597], ["C", 0.5, 0.8333, 0.3597], ["C", 0.5, 0.3333, 0.3597], ["C", 0.6667, 0.6667, 0.3597], ["C", 0.8333, 0.0, 0.3597], ["C", 0.6667, 0.1667, 0.3597], ["C", 0.8333, 0.5, 0.3597], ["C", 0.0, 0.8333, 0.3597], ["C", 0.0, 0.3333, 0.3597], ["H", 0.1667, 0.6667, 0.3366], ["H", 0.3333, 0.0, 0.3366], ["H", 0.1667, 0.1667, 0.3366], ["H", 0.3333, 0.5, 0.3366], ["H", 0.5, 0.8333, 0.3366], ["H", 0.5, 0.3333, 0.3366], ["H", 0.6667, 0.6667, 0.3366], ["H", 0.8333, 0.0, 0.3366], ["H", 0.6667, 0.1667, 0.3366], ["H", 0.8333, 0.5, 0.3366], ["H", 0.0, 0.8333, 0.3366], ["H", 0.0, 0.3333, 0.3366], ["Si", 0.001, 0.4995, 0.0006], ["Si", 0.1628, 0.8285, 0.0014], ["Si", 0.9987, 0.9961, 0.9989], ["Si", 0.1678, 0.3363, 0.9999], ["Si", 0.3335, 0.6685, 0.9992], ["Si", 0.332, 0.1628, 0.9992], ["Si", 0.5004, 0.5019, 0.9994], ["Si", 0.6682, 0.8356, 0.9993], ["Si", 0.4998, 0.0006, 0.0008], ["Si", 0.667, 0.3322, 0.0008], ["Si", 0.833, 0.6652, 0.9995], ["Si", 0.8319, 0.1652, 0.9989], ["C", 0.1672, 0.6649, 0.0143], ["C", 0.3311, 0.9983, 0.0136], ["C", 0.1664, 0.1659, 0.0119], ["C", 0.3345, 0.502, 0.0129], ["C", 0.5005, 0.8334, 0.0131], ["C", 0.4982, 0.3321, 0.0125], ["C", 0.6674, 0.6672, 0.0129], ["C", 0.835, 0.0006, 0.0129], ["C", 0.6669, 0.1667, 0.0138], ["C", 0.8333, 0.4999, 0.0134], ["C", 0.9973, 0.8313, 0.0135], ["C", 0.9992, 0.3318, 0.0133], ["Si", 0.1671, 0.6661, 0.0544], ["Si", 0.3329, 0.9999, 0.0542], ["Si", 0.1663, 0.1663, 0.0536], ["Si", 0.3336, 0.5008, 0.0539], ["Si", 0.4999, 0.833, 0.0539], ["Si", 0.4992, 0.3328, 0.0538], ["Si", 0.667, 0.6669, 0.0538], ["Si", 0.8338, 0.0003, 0.0537], ["Si", 0.667, 0.1666, 0.0542], ["Si", 0.8334, 0.5002, 0.0542], ["Si", 0.9989, 0.8328, 0.0542], ["Si", 0.9996, 0.3327, 0.054], ["C", 0.1667, 0.5, 0.0677], ["C", 0.3333, 0.8333, 0.0677], ["C", 0.1667, 1.0, 0.0677], ["C", 0.3333, 0.3333, 0.0677], ["C", 0.5, 0.6667, 0.0677], ["C", 0.5, 0.1667, 0.0677], ["C", 0.6667, 0.5, 0.0677], ["C", 0.8333, 0.8333, 0.0677], ["C", 0.6667, 1.0, 0.0677], ["C", 0.8333, 0.3333, 0.0677], ["C", 0.0, 0.6667, 0.0677], ["C", 0.0, 0.1667, 0.0677], ["Si", 0.1667, 0.5, 0.1084], ["Si", 0.3333, 0.8333, 0.1084], ["Si", 0.1667, 1.0, 0.1084], ["Si", 0.3333, 0.3333, 0.1084], ["Si", 0.5, 0.6667, 0.1084], ["Si", 0.5, 0.1667, 0.1084], ["Si", 0.6667, 0.5, 0.1084], ["Si", 0.8333, 0.8333, 0.1084], ["Si", 0.6667, 1.0, 0.1084], ["Si", 0.8333, 0.3333, 0.1084], ["Si", 0.0, 0.6667, 0.1084], ["Si", 0.0, 0.1667, 0.1084], ["C", 0.1667, 0.6667, 0.122], ["C", 0.3333, 0.0, 0.122], ["C", 0.1667, 0.1667, 0.122], ["C", 0.3333, 0.5, 0.122], ["C", 0.5, 0.8333, 0.122], ["C", 0.5, 0.3333, 0.122], ["C", 0.6667, 0.6667, 0.122], ["C", 0.8333, 0.0, 0.122], ["C", 0.6667, 0.1667, 0.122], ["C", 0.8333, 0.5, 0.122], ["C", 0.0, 0.8333, 0.122], ["C", 0.0, 0.3333, 0.122], ["Si", 0.1667, 0.6667, 0.1627], ["Si", 0.3333, 0.0, 0.1627], ["Si", 0.1667, 0.1667, 0.1627], ["Si", 0.3333, 0.5, 0.1627], ["Si", 0.5, 0.8333, 0.1627], ["Si", 0.5, 0.3333, 0.1627], ["Si", 0.6667, 0.6667, 0.1627], ["Si", 0.8333, 0.0, 0.1627], ["Si", 0.6667, 0.1667, 0.1627], ["Si", 0.8333, 0.5, 0.1627], ["Si", 0.0, 0.8333, 0.1627], ["Si", 0.0, 0.3333, 0.1627], ["C", 1.0, 0.5, 0.1761], ["C", 0.1667, 0.8333, 0.1761], ["C", 0.0, 0.0, 0.1761], ["C", 0.1667, 0.3333, 0.1761], ["C", 0.3333, 0.6667, 0.1761], ["C", 0.3333, 0.1667, 0.1761], ["C", 0.5, 0.5, 0.1761], ["C", 0.6667, 0.8333, 0.1761], ["C", 0.5, 1.0, 0.1761], ["C", 0.6667, 0.3333, 0.1761], ["C", 0.8333, 0.6667, 0.1761], ["C", 0.8333, 0.1667, 0.1761], ["Si", 1.0, 0.5, 0.2169], ["Si", 0.1667, 0.8333, 0.2169], ["Si", 0.0, 0.0, 0.2169], ["Si", 0.1667, 0.3333, 0.2169], ["Si", 0.3333, 0.6667, 0.2169], ["Si", 0.3333, 0.1667, 0.2169], ["Si", 0.5, 0.5, 0.2169], ["Si", 0.6667, 0.8333, 0.2169], ["Si", 0.5, 1.0, 0.2169], ["Si", 0.6667, 0.3333, 0.2169], ["Si", 0.8333, 0.6667, 0.2169], ["Si", 0.8333, 0.1667, 0.2169], ["C", 0.1667, 0.6667, 0.2305], ["C", 0.3333, 0.0, 0.2305], ["C", 0.1667, 0.1667, 0.2305], ["C", 0.3333, 0.5, 0.2305], ["C", 0.5, 0.8333, 0.2305], ["C", 0.5, 0.3333, 0.2305], ["C", 0.6667, 0.6667, 0.2305], ["C", 0.8333, 0.0, 0.2305], ["C", 0.6667, 0.1667, 0.2305], ["C", 0.8333, 0.5, 0.2305], ["C", 0.0, 0.8333, 0.2305], ["C", 0.0, 0.3333, 0.2305], ["H", 0.1667, 0.6667, 0.2535], ["H", 0.3333, 0.0, 0.2535], ["H", 0.1667, 0.1667, 0.2535], ["H", 0.3333, 0.5, 0.2535], ["H", 0.5, 0.8333, 0.2535], ["H", 0.5, 0.3333, 0.2535], ["H", 0.6667, 0.6667, 0.2535], ["H", 0.8333, 0.0, 0.2535], ["H", 0.6667, 0.1667, 0.2535], ["H", 0.8333, 0.5, 0.2535], ["H", 0.0, 0.8333, 0.2535], ["H", 0.0, 0.3333, 0.2535], ["O", 0.3271, 0.6733, 0.9633], ["O", 0.6367, 0.5007, 0.9095], ["Si", 0.364, 0.1976, 0.706], ["Zn", 0.0042, 0.6841, 0.6439], ["O", 0.1193, 0.6366, 0.8519], ["Zn", 0.0169, 0.825, 0.9408], ["Zn", 0.9179, 0.4894, 0.7763], ["O", 0.8898, 0.2636, 0.8531], ["O", 0.9619, 0.0016, 0.8576], ["O", 0.5651, 0.0916, 0.6808], ["O", 0.3285, 0.6621, 0.6269], ["Zn", 0.1546, 0.7838, 0.8206], ["O", 0.3703, 0.8567, 0.8745], ["Si", 0.524, 0.6579, 0.692], ["O", 0.139, 0.9984, 0.7773], ["Zn", 0.6005, 0.3391, 0.765], ["Zn", 0.1936, 0.87, 0.8807], ["Zn", 0.4982, 0.8321, 0.6443], ["Zn", 0.0927, 0.0503, 0.8214], ["O", 0.4524, 0.6457, 0.8692], ["O", 0.355, 0.926, 0.8063], ["O", 0.3262, 0.1559, 0.6255], ["O", 0.0023, 0.9869, 0.9629], ["O", 0.1746, 0.836, 0.6241], ["Zn", 0.8339, 0.5831, 0.7159], ["O", 0.835, 0.6606, 0.9627], ["Zn", 0.6512, 0.1594, 0.9421], ["O", 0.784, 0.4618, 0.6804], ["Zn", 0.2702, 0.6339, 0.8775], ["O", 0.6353, 0.0243, 0.9114], ["Zn", 0.3322, 0.8467, 0.9475], ["Zn", 0.662, 0.2807, 0.7015], ["Zn", 0.9817, 0.1695, 0.6488], ["O", 0.923, 0.0488, 0.7477], ["O", 0.2295, 0.1746, 0.9137], ["O", 0.5124, 0.4954, 0.6257], ["O", 0.5203, 0.4966, 0.8003], ["O", 0.7162, 0.6878, 0.8489], ["Zn", 0.3513, 0.3608, 0.6487], ["Zn", 0.6242, 0.6216, 0.7616], ["O", 0.7347, 0.5282, 0.7528], ["Zn", 0.682, 0.1377, 0.7583], ["Zn", 0.3759, 0.1102, 0.8311], ["O", 0.1537, 0.8167, 0.9667], ["Zn", 0.8656, 0.817, 0.8782], ["O", 0.8096, 0.4728, 0.851], ["O", 0.5306, 0.816, 0.6867], ["Zn", 0.3281, 0.0214, 0.7704], ["O", 0.6675, 0.8357, 0.6261], ["O", 0.429, 0.2249, 0.7878], ["O", 0.496, 0.0054, 0.9658], ["O", 0.0064, 0.5169, 0.6263], ["O", 0.4958, 0.2045, 0.9174], ["Zn", 0.0837, 0.115, 0.8861], ["O", 0.9946, 0.5611, 0.7367], ["O", 0.0513, 0.4438, 0.7958], ["O", 0.3339, 0.1598, 0.9629], ["O", 0.2408, 0.2305, 0.7193], ["Zn", 0.4424, 0.8536, 0.8342], ["Zn", 0.3222, 0.4367, 0.7237], ["O", 0.7364, 0.2963, 0.7871], ["O", 0.4201, 0.6987, 0.8067], ["O", 0.6703, 0.6678, 0.6787], ["O", 0.184, 0.9561, 0.8444], ["O", 0.2804, 0.2515, 0.8271], ["O", 0.0118, 0.8369, 0.6684], ["O", 0.7809, 0.7997, 0.7782], ["Zn", 0.7091, 0.0402, 0.6885], ["Zn", 0.4962, 0.1536, 0.6468], ["O", 0.6756, 0.838, 0.9642], ["Zn", 0.0836, 0.1757, 0.9438], ["O", 0.5099, 0.6165, 0.7271], ["Zn", 0.1895, 0.5034, 0.652], ["Zn", 0.9638, 0.567, 0.8842], ["Zn", 0.1631, 0.5053, 0.9436], ["Zn", 0.6581, 0.3661, 0.8832], ["O", 0.992, 0.759, 0.8992], ["O", 0.5096, 0.5097, 0.964], ["Zn", 0.1115, 0.8385, 0.7031], ["Zn", 0.1325, 0.1597, 0.7576], ["Zn", 0.5938, 0.8511, 0.8862], ["O", 0.2885, 0.0241, 0.7013], ["O", 0.9453, 0.7953, 0.7267], ["O", 0.1748, 0.3303, 0.6271], ["O", 0.5533, 0.2039, 0.8539], ["Si", 0.3288, 0.1155, 0.9284], ["O", 0.8303, 0.1773, 0.6262], ["O", 0.4289, 0.2764, 0.675], ["O", 0.9968, 0.0099, 0.6257], ["O", 0.1739, 0.3486, 0.9646], ["O", 0.827, 0.6665, 0.6256], ["O", 0.7778, 0.2037, 0.721], ["O", 0.2243, 0.7389, 0.7052], ["Zn", 0.418, 0.9329, 0.7078], ["O", 0.6658, 0.3307, 0.627], ["O", 0.7249, 0.8038, 0.9077], ["Zn", 0.7296, 0.281, 0.8294], ["Zn", 0.9324, 0.2978, 0.8956], ["O", 0.468, 0.9977, 0.7481], ["Zn", 0.8189, 0.6222, 0.8263], ["O", 0.1603, 0.4651, 0.7243], ["Si", 0.8238, 0.9697, 0.7769], ["O", 0.9701, 0.6794, 0.799], ["O", 0.5066, 0.2643, 0.7267], ["Zn", 0.9091, 0.9399, 0.7123], ["O", 0.271, 0.6853, 0.7589], ["Si", 0.3722, 0.3363, 0.7985], ["Zn", 0.6694, 0.5119, 0.652], ["O", 0.6737, 0.972, 0.7766], ["Zn", 0.2492, 0.5351, 0.7876], ["O", 0.4929, 0.9923, 0.6251], ["Zn", 0.8355, 0.068, 0.8402], ["O", 0.6711, 0.334, 0.965], ["Zn", 0.9707, 0.3327, 0.7114], ["O", 0.927, 0.0611, 0.8037], ["O", 0.2645, 0.9472, 0.9204], ["O", 0.6358, 0.9608, 0.85], ["Zn", 0.5358, 0.375, 0.9421], ["O", 0.9559, 0.1463, 0.9119], ["Zn", 0.8451, 0.4905, 0.9439], ["Zn", 0.8472, 0.3525, 0.6484], ["O", 0.0102, 0.3491, 0.6706], ["Zn", 0.1577, 0.9897, 0.6437], ["Zn", 0.4539, 0.8451, 0.7754], ["Zn", 0.5803, 0.5918, 0.8839], ["Si", 0.1669, 0.6189, 0.7313], ["Zn", 0.7794, 0.9932, 0.9347], ["O", 0.119, 0.5051, 0.9036], ["O", 0.002, 0.5004, 0.9654], ["Zn", 0.8201, 0.8348, 0.6517], ["Zn", 0.5464, 0.656, 0.8277], ["O", 0.821, 0.159, 0.9638], ["O", 0.8196, 0.3865, 0.9085], ["Zn", 0.544, 0.0582, 0.8794], ["O", 0.2701, 0.3562, 0.7741], ["Zn", 0.0154, 0.4451, 0.8347], ["Zn", 0.968, 0.8029, 0.7685], ["O", 0.8659, 0.0118, 0.6792], ["O", 0.3707, 0.5243, 0.6786], ["Zn", 0.6698, 0.6785, 0.9426]]}, "definitions": "The barrier for holes is the channel's valence edge less the insulator's, and that for electrons is the insulator's conduction edge less the channel's. By our own rule, the glass's valence edge passes over one filled level for every 20 anions, which in oxides usually puts it 0.2 to 0.7 eV under the highest, and with nitrogen can put it further. Its conduction edge passes over up to as many empty levels that are spread over fewer than ten atoms.", "run_times": ["r²SCAN and HSE06 on the channel's crystal (8 atoms): 8 s on 16 vCPUs (Intel Xeon).", "melt, quench and vibrations of the glass with PET-MAD, 6 runs (137 atoms): 2,350 to 3,089 s each on 4 vCPUs (AMD EPYC).", "r²SCAN relaxation of the glass in the DFT code, 6 runs (137 atoms): 147 to 1,502 s each on 16 vCPUs (AMD EPYC, Intel Xeon).", "levels of the glass in the DFT code, once with HSE06 and twice with dielectric-dependent PBE0, 6 runs (137 atoms): 474 to 1,198 s each on 16 vCPUs (AMD EPYC, Intel Xeon).", "melt and quench of the insulator on the channel with PET-MAD, 10 runs (308 atoms): 936 to 1,914 s each on 16 vCPUs (AMD EPYC, Intel Xeon).", "r²SCAN relaxation of the stack in the DFT code, 10 runs (404 atoms): 224 to 579 s each on 16 vCPUs (AMD EPYC, Intel Xeon)."]}